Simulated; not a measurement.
{"material": "amorphous SiO₂/largely crystalline HfO₂ with an oxide layer of 50% Ba and 50% In", "family": "dipole layers between amorphous silica and largely crystalline hafnia", "design": {"dopant": "In", "codopant": "Ba", "share": 50}, "added_cations_1e14_per_cm2": {"Ba": 3.63, "In": 3.63}, "method": "Learned potentials made this structure. NEP89 quenched the two films, and PET-MAD relaxed them, and then, with every mass set to 25 u, melted the middle of the stack at 5000 K, held it at 3200 K for 4.5 ps, cooled it to 1400 K in 9 ps and then to 100 K, and relaxed it. r²SCAN at 500 eV (PAW, Γ point, dipole correction) then relaxed it for up to 12 steps, towards 0.12 eV/Å. Atoms tagged 0 stayed where the potentials put them, and those tagged 2 moved as one body. The undoped stacks' and crystalline oxides' values were calculated beforehand in the DFT code, with the same PAW files. A threshold shift is the vacuum step of a blank, which is the same stack with a layer of HfO₂, less this stack's.", "check_against_measurements": "This method missed its check: for six elements, differences between mean shifts were 0.32 V off, where 0.25 was allowed and predicting no change gives 0.44. That supports a large change's direction, and not its size. The other quantities are unchecked. No measured shift was compared for Ba. No measured shift was compared for In.", "limits": "There is no silicon channel, gate metal or fixed charge, and the layer was put at the interface by hand. The potentials have no explicit long-range electrostatics. PET-MAD's energies favour large dipoles more than r²SCAN's do, so it probably exaggerates differences between layers. The slab's free faces can set its gap. The melt's height is fixed by an assumed volume for each oxide, which the added thickness mostly repeats.", "note": "This is one small glass. Its step scatters from glass to glass by 0.6 to 1.2 V, depending on the layer, so only the mean of many is a prediction. A state's shares are as the DFT code divides it among the atoms, and another division would give other shares.", "zero_of_the_shifts": "The blank only adds HfO₂ to HfO₂, which should shift nothing, yet its vacuum step lies 0.26 ± 0.05 V from that of the stack with no layer, for an unknown cause. So the zero of these shifts is unsure by about that much, and those from the blank were mostly more negative than the measured ones.", "threshold_shift_of_all_cells_V": {"mean": -0.942, "standard_error": 0.076, "cells": 127, "mean_from_the_stack_with_no_layer": -0.672}, "r2SCAN": {"vacuum_step_hafnia_less_silica_eV": -1.152, "slab_gap_eV": 3.446, "highest_filled_state_shares": {"O": 0.94, "Si": 0.01, "Hf": 0.01, "Ba": 0.01, "In": 0.03}, "lowest_empty_state_shares": {"O": 0.6, "Si": 0.04, "Hf": 0.05, "Ba": 0.04, "In": 0.28}, "threshold_shift_V": -0.493, "largest_force_left_eV_per_angstrom": 0.107, "dopants": {"Ba": {"effective_coordination_number": 5.08, "oxygen_bond_angstrom": 2.743, "share_of_its_oxygens_on_Si": 0.57, "share_of_its_oxygens_on_Hf": 0.33}, "In": {"effective_coordination_number": 4.25, "oxygen_bond_angstrom": 2.11, "share_of_its_oxygens_on_Si": 0.43, "share_of_its_oxygens_on_Hf": 0.43}}, "Si_O_Si_bridges": 44, "oxygens_on_one_Si": 8, "O_O_bonds": 0}, "structure_from_the_learned_potentials": {"cell_angstrom": [10.5, 10.5, 29.0], "elements": "O O O O O O Si Si Si O O O Si O Si Si Si Si O O O O O Si O O O Si O O Si O O O Si O O O Si O O Si O O O O O Si Si O Si O O O O O Si O O Si O Si O Si Si Si O O Si O O O O Hf Hf O Hf Hf O O Hf O O O Hf O O O O O O O Hf O Hf O O O O O Hf Hf O O O Hf Hf Hf O Hf O Hf O O O Hf O Hf O O O O O Hf O O O O O Hf O O Hf O Hf O O O Hf O O Hf Hf O Ba In O O Ba O Ba O In O In O In O O O Ba O", "tags": "110011000000110100011000011101011011011011000001000010111000010101010111122221121222212121222121212221222112111121121212212111122212111111112212111111111111111111", "positions_angstrom": [[0.628, 5.284, 11.894], [3.33, 5.055, 10.404], [2.245, 6.961, 5.814], [9.739, 0.756, 5.027], [1.178, 1.272, 11.009], [7.553, 10.155, 9.621], [4.377, 3.445, 6.595], [8.325, 4.834, 6.376], [2.793, 5.748, 6.742], [3.972, 4.904, 5.963], [1.731, 2.239, 8.665], [9.006, 8.667, 5.355], [5.163, 10.346, 12.335], [4.375, 8.907, 12.457], [6.05, 4.673, 8.603], [8.635, 0.594, 10.383], [5.438, 9.182, 6.431], [8.047, 7.608, 6.152], [8.058, 1.578, 6.798], [0.094, 3.603, 10.077], [3.501, 7.716, 10.332], [2.16, 9.079, 7.564], [0.265, 2.458, 6.604], [9.608, 6.411, 8.386], [4.755, 3.789, 8.155], [6.937, 3.839, 9.692], [0.036, 7.05, 13.671], [0.728, 10.182, 11.09], [3.973, 8.956, 5.756], [8.62, 4.326, 11.656], [6.451, 1.424, 6.676], [7.912, 1.82, 11.131], [1.923, 4.973, 14.075], [10.213, 9.863, 7.234], [9.975, 4.82, 10.913], [9.701, 1.275, 9.34], [1.187, 9.284, 5.157], [5.536, 6.048, 9.312], [6.416, 3.606, 13.927], [9.506, 5.06, 7.488], [9.48, 6.056, 9.959], [1.248, 6.132, 13.178], [5.422, 9.258, 8.074], [1.712, 4.614, 7.214], [3.032, 2.526, 6.481], [6.487, 8.022, 6.025], [5.645, 2.652, 5.964], [3.879, 6.279, 9.583], [9.346, 2.083, 5.938], [3.34, 6.514, 8.055], [2.411, 8.58, 6.029], [6.914, 4.845, 7.222], [6.638, 10.12, 13.008], [8.411, 7.38, 7.761], [0.689, 9.49, 9.658], [9.597, 10.224, 11.458], [0.537, 2.107, 9.738], [0.404, 7.352, 8.158], [8.251, 6.157, 5.438], [1.647, 2.975, 7.236], [6.047, 0.08, 5.872], [3.057, 8.237, 11.802], [5.942, 1.275, 8.208], [7.388, 3.355, 11.163], [10.173, 9.781, 5.613], [5.965, 10.414, 9.158], [8.738, 3.546, 5.454], [5.235, 0.092, 10.628], [0.667, 8.96, 8.178], [6.197, 3.436, 12.247], [1.823, 9.359, 11.91], [4.295, 0.972, 13.121], [2.154, 5.957, 16.767], [2.011, 4.417, 22.44], [9.008, 4.411, 22.447], [0.26, 0.275, 22.149], [0.265, 7.0, 23.542], [7.099, 8.253, 19.79], [5.517, 9.514, 20.298], [7.262, 5.526, 22.162], [8.954, 0.243, 18.194], [7.262, 0.277, 22.156], [5.514, 5.857, 23.973], [0.244, 2.997, 21.958], [3.761, 1.747, 23.542], [7.283, 1.44, 18.157], [2.01, 0.607, 23.959], [4.878, 3.549, 14.496], [5.508, 3.045, 23.926], [3.736, 4.447, 18.463], [2.02, 8.3, 23.905], [3.778, 8.249, 21.953], [0.256, 1.749, 23.541], [0.188, 1.463, 18.016], [3.769, 7.002, 23.541], [7.173, 9.429, 18.22], [9.015, 8.298, 23.919], [10.421, 6.616, 18.799], [2.015, 5.86, 23.965], [2.003, 3.047, 23.908], [5.515, 9.662, 22.437], [0.414, 8.271, 19.831], [9.011, 0.602, 23.966], [3.764, 0.277, 22.147], [5.519, 8.299, 23.916], [7.276, 2.688, 19.826], [5.489, 0.375, 18.255], [5.514, 4.411, 22.449], [7.217, 4.056, 18.309], [3.729, 2.819, 19.765], [8.962, 5.476, 16.48], [5.632, 5.344, 18.606], [5.506, 0.602, 23.964], [5.476, 1.67, 19.918], [2.235, 7.053, 19.68], [7.259, 1.748, 23.549], [3.767, 9.545, 18.259], [9.01, 9.661, 22.439], [2.534, 2.885, 15.685], [9.018, 5.855, 23.97], [3.769, 2.998, 21.96], [1.999, 9.501, 20.331], [3.766, 5.524, 22.157], [2.048, 0.35, 18.044], [9.003, 9.11, 20.179], [5.552, 4.171, 20.325], [3.804, 1.612, 18.04], [9.002, 3.045, 23.924], [7.257, 2.995, 21.964], [2.013, 9.666, 22.433], [9.012, 4.122, 20.278], [0.261, 5.523, 22.156], [3.744, 8.388, 19.859], [1.948, 4.146, 20.32], [0.258, 2.666, 19.8], [7.381, 2.422, 14.469], [2.022, 1.659, 19.823], [2.167, 0.203, 16.128], [1.823, 5.414, 18.598], [5.226, 7.054, 19.576], [0.259, 8.248, 21.956], [7.267, 7.002, 23.548], [8.98, 5.202, 18.431], [7.268, 8.246, 21.958], [0.014, 2.904, 15.765], [7.147, 6.249, 15.73], [2.541, 7.016, 12.7], [9.031, 1.526, 19.96], [3.285, 3.393, 12.141], [0.265, 4.053, 18.248], [10.388, 7.906, 16.009], [7.534, 6.568, 18.817], [3.457, 4.742, 15.664], [7.035, 5.108, 14.025], [7.201, 0.342, 14.964], [5.338, 5.708, 16.625], [3.78, 1.315, 15.275], [0.343, 9.425, 18.207], [5.482, 0.451, 16.16], [7.819, 8.033, 15.024], [8.038, 7.589, 12.658], [8.891, 0.225, 16.184]]}, "structure_after_r2SCAN": {"cell_angstrom": [10.5, 10.5, 29.0], "elements": "O O O O O O Si Si Si O O O Si O Si Si Si Si O O O O O Si O O O Si O O Si O O O Si O O O Si O O Si O O O O O Si Si O Si O O O O O Si O O Si O Si O Si Si Si O O Si O O O O Hf Hf O Hf Hf O O Hf O O O Hf O O O O O O O Hf O Hf O O O O O Hf Hf O O O Hf Hf Hf O Hf O Hf O O O Hf O Hf O O O O O Hf O O O O O Hf O O Hf O Hf O O O Hf O O Hf Hf O Ba In O O Ba O Ba O In O In O In O O O Ba O", "tags": "110011000000110100011000011101011011011011000001000010111000010101010111122221121222212121222121212221222112111121121212212111122212111111112212111111111111111111", "positions_angstrom": [[0.652, 5.254, 11.712], [3.316, 5.077, 10.373], [2.245, 6.961, 5.814], [9.739, 0.756, 5.027], [1.094, 1.302, 10.992], [7.498, 10.139, 9.65], [4.377, 3.445, 6.595], [8.325, 4.834, 6.376], [2.793, 5.748, 6.742], [3.972, 4.904, 5.963], [1.731, 2.239, 8.665], [9.006, 8.667, 5.355], [5.029, 10.429, 12.244], [4.344, 8.939, 12.434], [6.05, 4.673, 8.603], [8.599, 0.595, 10.362], [5.438, 9.182, 6.431], [8.047, 7.608, 6.152], [8.058, 1.578, 6.798], [-0.022, 3.592, 9.952], [3.513, 7.741, 10.31], [2.16, 9.079, 7.564], [0.265, 2.458, 6.604], [9.608, 6.411, 8.386], [4.755, 3.789, 8.155], [7.003, 3.843, 9.624], [-0.142, 7.185, 13.272], [0.691, 10.196, 11.08], [3.973, 8.956, 5.756], [8.61, 4.285, 11.659], [6.451, 1.424, 6.676], [7.897, 1.828, 11.108], [1.612, 5.088, 14.005], [10.213, 9.863, 7.234], [9.912, 4.802, 10.846], [9.66, 1.237, 9.286], [1.187, 9.284, 5.157], [5.536, 6.047, 9.312], [6.214, 3.828, 13.732], [9.506, 5.06, 7.488], [9.393, 6.061, 9.941], [1.096, 6.216, 12.991], [5.422, 9.258, 8.074], [1.712, 4.614, 7.214], [3.032, 2.526, 6.481], [6.487, 8.022, 6.025], [5.645, 2.652, 5.964], [3.883, 6.298, 9.576], [9.346, 2.083, 5.938], [3.34, 6.514, 8.055], [2.411, 8.58, 6.029], [6.914, 4.845, 7.222], [6.523, 10.32, 12.872], [8.411, 7.38, 7.761], [0.664, 9.488, 9.655], [9.559, 10.23, 11.439], [0.479, 2.1, 9.685], [0.404, 7.352, 8.158], [8.251, 6.157, 5.438], [1.647, 2.975, 7.236], [6.047, 0.08, 5.872], [3.034, 8.263, 11.771], [5.942, 1.275, 8.208], [7.36, 3.356, 11.118], [10.173, 9.781, 5.613], [5.925, 10.42, 9.147], [8.738, 3.546, 5.454], [5.11, 0.112, 10.549], [0.667, 8.96, 8.178], [6.083, 3.472, 12.08], [1.817, 9.407, 11.886], [4.092, 1.028, 12.974], [1.946, 6.184, 16.499], [1.718, 4.564, 22.086], [8.715, 4.558, 22.092], [-0.034, 0.423, 21.794], [-0.029, 7.148, 23.187], [6.812, 8.386, 19.438], [5.229, 9.661, 19.938], [6.969, 5.673, 21.807], [8.692, 0.379, 17.914], [6.969, 0.424, 21.801], [5.22, 6.004, 23.618], [-0.05, 3.145, 21.603], [3.467, 1.895, 23.187], [7.0, 1.566, 17.856], [1.716, 0.755, 23.604], [4.672, 3.79, 14.248], [5.215, 3.192, 23.572], [3.461, 4.572, 18.07], [1.726, 8.448, 23.55], [3.485, 8.397, 21.599], [-0.038, 1.896, 23.186], [-0.079, 1.6, 17.734], [3.476, 7.15, 23.187], [6.894, 9.558, 17.88], [8.722, 8.445, 23.564], [10.136, 6.75, 18.467], [1.722, 6.008, 23.61], [1.709, 3.194, 23.553], [5.221, 9.81, 22.083], [0.121, 8.4, 19.494], [8.718, 0.75, 23.612], [3.47, 0.424, 21.792], [5.226, 8.446, 23.562], [6.992, 2.839, 19.483], [5.212, 0.488, 17.981], [5.221, 4.559, 22.095], [6.936, 4.197, 17.958], [3.45, 2.97, 19.412], [8.73, 5.575, 16.125], [5.369, 5.497, 18.262], [5.212, 0.75, 23.61], [5.184, 1.822, 19.598], [1.934, 7.198, 19.371], [6.965, 1.896, 23.194], [3.487, 9.658, 17.925], [8.717, 9.809, 22.085], [2.3, 2.972, 15.331], [8.724, 6.002, 23.616], [3.475, 3.145, 21.606], [1.708, 9.658, 19.953], [3.473, 5.672, 21.802], [1.744, 0.456, 17.802], [8.712, 9.266, 19.833], [5.25, 4.322, 19.97], [3.51, 1.725, 17.717], [8.708, 3.193, 23.57], [6.963, 3.143, 21.609], [1.719, 9.814, 22.079], [8.729, 4.274, 19.924], [-0.033, 5.67, 21.801], [3.459, 8.505, 19.513], [1.674, 4.304, 19.966], [-0.025, 2.826, 19.462], [7.198, 2.706, 14.372], [1.744, 1.817, 19.522], [1.832, 0.253, 15.876], [1.521, 5.576, 18.272], [4.956, 7.195, 19.25], [-0.035, 8.395, 21.601], [6.973, 7.15, 23.194], [8.703, 5.338, 18.064], [6.975, 8.394, 21.604], [-0.274, 3.058, 15.417], [6.922, 6.442, 15.441], [2.473, 7.038, 12.631], [8.748, 1.681, 19.646], [3.089, 3.434, 12.106], [-0.009, 4.198, 17.891], [10.23, 8.09, 15.646], [7.257, 6.714, 18.448], [3.223, 4.85, 15.478], [6.791, 5.348, 13.699], [6.987, 0.619, 14.78], [5.097, 5.901, 16.309], [3.468, 1.33, 15.1], [0.038, 9.55, 17.881], [5.228, 0.565, 15.9], [7.697, 8.178, 14.778], [7.838, 7.759, 12.407], [8.689, 0.425, 15.913]]}, "run_times": ["melt and quench of 2 cells with the learned potential PET-MAD, 64 runs (162 atoms): 2,210 to 11,181 s each on 4 vCPUs (AMD EPYC, Intel Xeon).", "r²SCAN relaxation, 127 runs (162 atoms): 112 to 1,257 s each on 16 vCPUs (AMD EPYC, Intel Xeon).", "HSE06 single point, 4 runs (162 atoms): 539 to 985 s each on 16 vCPUs (AMD EPYC, Intel Xeon)."]}